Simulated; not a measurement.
{"formula": "LaNbO4", "space_group": "C2/c", "property": "spin–orbit splittings at the band edges", "method": {"name": "r²SCAN with spin–orbit coupling", "program": "dft", "known_error": "In our tests on 11 semiconductors with no atom heavier than tellurium, r²SCAN's split-off energies were typically 5% under the measured ones (in Carrier and Wei, arXiv:cond-mat/0403409), while its gaps are usually too narrow, and its spin splittings have had only one test against measurement (Sakano et al., arXiv:1205.3005)."}, "notes": ["The bands, and so the gap, were made self-consistent with spin–orbit coupling, with no atom moved.", "The crystal has an inversion, which with time reversal keeps every level twofold, so no band's spins are split.", "Coordinates of k are in the reciprocal axes of the conventional cell.", "The remaining notes are on the crystal's structure and ground state.", "In a wide-gap oxide of Ti, V, Nb, Ta, Mo or W, the gap in r²SCAN is typically 0 to 15% below the measured edge of absorption, by our tests."], "values": {"r²SCAN_gap_without_the_coupling_eV": 4.32, "r²SCAN_gap_with_the_coupling_eV": 4.32, "valence_top_at": "near k = (0.25, 1, −0.32)", "conduction_bottom_at": "zone-boundary point k = (0, 1, 0)", "valence_spin_splitting_meV": 0, "valence_spin_splitting_coefficient_α_eV_Å": 0, "conduction_spin_splitting_meV": 0, "conduction_spin_splitting_coefficient_α_eV_Å": 0}, "measured": ["Measured: band gap 4.35 eV (monoclinic fergusonite, powder, UV-vis diffuse reflectance)."], "structure": {"cell": {"a": 7.4, "b": 11.562, "c": 5.24, "beta": 131.51}, "sites": [["La", "4e", 0, 0.1287, 0.25], ["Nb", "4e", 0, 0.6069, 0.25], ["O", "8f", 0.1496, 0.2949, 0.6601], ["O", "8f", 0.2385, 0.4665, 0.1791]], "relaxed_in": "r²SCAN", "starting_structure": "a measured one from the Crystallography Open Database"}, "ground_state": {"method": "r²SCAN", "program": "dft", "energy_above_hull_meV_per_atom": 0, "magnetic_order": "none"}, "notes_on_the_results": {"notes": ["Without the coupling, neither edge is a threefold level that lies clear of the other bands, so no split-off energy is given."]}, "run_times": {"this_property": ["r²SCAN+SOC single point with band energies (12 atoms, 60 k-points, with a search for the band edges): 2.5 min on 16 vCPUs (Intel Xeon)."]}}